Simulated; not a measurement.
{"formula": "Y3AlVS7", "space_group": "P6_3", "property": "magnetocrystalline anisotropy and orbital moments", "method": {"name": "r²SCAN with spin–orbit coupling, in the projected form, by second variation, without the spins' canting", "program": "dft", "known_error": "On insulators with first-row d³ or high-spin d⁵ ions in our tests, it missed the measured anisotropy by up to 0.35 meV per magnetic atom. On eight of those in the DFT code, second variation missed by up to 0.13 meV, which was half of that crystal's measured value, and gave the wrong sign for one with a tiny anisotropy. r²SCAN has no unique form for spins that can tilt. On 60 random magnets with small cells, in the DFT code but with older PAW data and coarser k-meshes, the spin–orbit part in its multicollinear form, which we trust less, differed from the projected form's by a median of 21%, and had the other sign for 6."}, "notes": ["These values belong to the calculated collinear order, which may well not be the real one, and another order would have others.", "The anisotropy is for 0 K, and includes the dipolar energy. We haven't tested the orbital moments against measurements.", "The remaining notes are on the crystal's structure and ground state.", "r²SCAN can choose the wrong magnetic order, or give one to a crystal that really has none."], "caution": "Some of these results are doubtful; see the notes after them.", "structure": {"cell": {"a": 9.629, "c": 6.156}, "sites": [["Y", "6c", 0.1535, 0.3789, 0], ["Al", "2b", "1/3", "2/3", 0.4254], ["V", "2a", 0, 0, 0.3406], ["S", "2b", "1/3", "2/3", 0.788], ["S", "6c", 0.0919, 0.5712, 0.2707], ["S", "6c", 0.1029, 0.2365, 0.5932]], "relaxed_in": "r²SCAN", "starting_structure": "a guess, made by putting other elements into another crystal's structure, and relaxing or resizing it with learned potentials"}, "values": {"anisotropy_constant_MJ_per_m3": -0.022, "anisotropy_energy_meV_per_magnetic_atom": -0.033, "easy_plane_at_right_angles_to": "c", "direction_is_clear_of_the_known_error": false, "orbital_moments_μB": {"spins along c": {"V": -0.02}, "spins along a": {"V": -0.019}}}, "ground_state": {"method": "r²SCAN", "program": "dft", "energy_above_hull_meV_per_atom": 0, "magnetic_order": "antiferromagnetic"}, "notes_on_the_results": {"notes": ["In the calculated order, spins are opposed in all of the V–V pairs at 3.08 Å. The real crystal's pattern can be another.", "Spin–orbit coupling is added to the collinear state by second variation. In r²SCAN the spin moments within atomic spheres are V ±2.17 μB. Without spin–orbit coupling, and on a rough k-mesh, the gap is about 1.5 eV.", "The spins come out lying in the plane at right angles to c. Along c they cost 0.0334 meV per magnetic atom more, so K = −0.0216 MJ/m³, to within about 0.0005 from the k-points and their smearing. K is less than semilocal functionals usually miss by in an insulator, so which direction is easier isn't settled.", "In meV per magnetic atom, the energy along a less that along c is made of −0.0026 from spin–orbit coupling in second variation and −0.0307 from the dipolar fields between the atoms (without a sample's shape). Half the change in each element's spin–orbit energy is Y +0.0040, Al +0.0000, V −0.0067, S −0.0002. That splits what two elements cause together equally between them, and would add up to the first part if second order were exact.", "Orbital moments are means over a site's atoms, projected on orthogonalised (Löwdin) atomic orbitals, in second variation, and positive where parallel to the atom's spin.", "The dipolar part is summed over the spin density of the run without spin–orbit coupling. It leaves out each atom's field on itself, taking an atom to be all the points that lie nearest to it. With touching spheres as the atoms, it would be −0.0332 meV per magnetic atom, in place of −0.0307.", "In its projected form, r²SCAN sees the spin density only along the direction that is being tested, so a tilt of the spins away from that direction has no exchange field. Symmetry lets the spins cant when they lie along some of these directions. The projected form leaves out the energy of that canting, which can exceed the whole anisotropy, and reverse its sign. Second variation in the multicollinear form, which includes canting but can also give an ion a false anisotropy, above all one of spin ½, would make the whole energy along a less that along c −0.0351 meV per magnetic atom, in place of −0.0334.", "The finest k-mesh has 288 points, with a smearing of 0.05 eV. The directions are compared by their free energies at that smearing. The PAW data and the cutoff, of 429 eV, are the defaults of the DFT code.", "The remaining notes are on the crystal's structure and ground state.", "Without a U, the gap in r²SCAN of a compound with moments on an open d shell can be several times too narrow."]}, "run_times": {"this_property": ["r²SCAN single point (24 atoms, 36 k-points, spin-polarised): 33 s on 4 vCPUs (Intel Xeon).", "NumPy and SciPy, dipolar sum over the spin density: 23 s on 4 vCPUs (Intel Xeon).", "r²SCAN single point with force-theorem magnetic anisotropy, continued from the converged state, 2 runs (24 atoms, 36 k-points, 288-point k-mesh for the non-self-consistent bands, spin-polarised): 4.6 to 6.4 min each on 4 vCPUs (Intel Xeon).", "Together these used 48 vCPU-minutes."]}}